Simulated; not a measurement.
{"formula": "NaCa2Si3O8(OH)", "space_group": "P-1", "property": "point defect", "of": {"defect": "La on Ca's site", "site": ["Ca", "2i", 0.3572, 0.9049, 0.1441]}, "method": {"name": "r²SCAN supercell at one k-point, searched from several starting structures in PBEsol, corrected for its size, and set against HSE06's band edges", "program": "VASP 6.6.1, with our DFT code for the band edges and the permittivity, and pydefect 0.10.1 for the correction"}, "notes": ["Charges from +1 to −1 were calculated, in a supercell of 96 atoms whose images lie 10.0 Å apart. There, at one mean-value k-point, away from Γ, VASP relaxed twelve defect structures with PBEsol, and then, with r²SCAN, the best at each charge that the defect held. A relaxation stops, often at its first step in the second functional, once it is predicted to gain under 4 meV more in the first or 8 meV in the second, and that gain is counted. One that runs out of steps may have up to 50 meV left. The size correction (after Kumagai and Oba) uses a static permittivity of 5.9 to 8.0 by axis. Of two sites it is on the one that is lowest at a charge of +1, by 0.06 eV in PBEsol. Its other charges were started only there, and on another site its levels may differ.", "Where La has a partly filled d or f shell, its levels are less sure, since r²SCAN misplaces such a shell.", "The remaining notes are on the crystal's structure and ground state.", "The gap in r²SCAN is typically 20 to 30% too narrow, by our tests."], "caution": "Some of these results are doubtful; see the notes after them.", "values": {"host_band_gap_eV": 6.76, "stable_charges": [1, 0], "further_charges_may_be_stable": true, "transition_levels": [{"charges": "+1/0", "above_valence_band_eV": null, "below_conduction_band_eV": null}], "formation_energy_with_fermi_level_at_valence_band_top_eV": {"+1": -2.69, "0": null, "-1": 9.99}, "formation_energy_with_fermi_level_in_mid_gap_eV": 0.69, "growth_for_these_energies": {"favours_the_defect": "most", "chemical_potentials_from_elements_at_0_K_eV": {"La": -6.48, "Ca": -4.87}, "in_equilibrium_with": ["H₂ gas at 1000 K and 1 bar", "solid CaSiO₃ from the Materials Project", "solid Na₂Si₂O₅ from the Materials Project", "solid La₂Si₂O₇ from the Materials Project"]}, "unpaired_electrons": {"+1": 0, "0": 1}}, "structure": {"cell": {"a": 7.027, "b": 7.033, "c": 7.971, "alpha": 102.44, "beta": 95.27, "gamma": 90.71}, "sites": [["Na", "2i", 0.1579, 0.2444, 0.4459], ["Ca", "2i", 0.3572, 0.9049, 0.1441], ["Ca", "2i", 0.3588, 0.4159, 0.1528], ["H", "2i", 0.032, 0.1354, 0.1639], ["Si", "2i", 0.1536, 0.5466, 0.784], ["Si", "2i", 0.1637, 0.0989, 0.7797], ["Si", "2i", 0.3552, 0.7645, 0.5486], ["O", "2i", 0.0405, 0.9946, 0.1858], ["O", "2i", 0.0431, 0.3464, 0.1808], ["O", "2i", 0.1137, 0.3085, 0.7346], ["O", "2i", 0.2256, 0.5895, 0.6022], ["O", "2i", 0.2263, 0.9644, 0.5986], ["O", "2i", 0.3224, 0.6038, 0.9388], ["O", "2i", 0.3267, 0.1125, 0.936], ["O", "2i", 0.3746, 0.7132, 0.3458], ["O", "2i", 0.4461, 0.2028, 0.3296]], "relaxed_in": "r²SCAN", "starting_structure": "a measured one from the Crystallography Open Database"}, "ground_state": {"method": "r²SCAN", "program": "our DFT code", "energy_above_hull_meV_per_atom": 0, "magnetic_order": "none"}, "notes_on_the_results": {"notes": ["Aligned by the mean electrostatic potential, HSE06's valence-band top lies 0.81 eV below r²SCAN's, and its conduction-band bottom 0.28 eV above r²SCAN's, whose gap is 5.66 eV with the supercell's settings. Unless it is said below, a deep level stays put while those edges move, so its depth changes by that edge's shift.", "It isn't known whether the defect can turn negative.", "At a charge of +1, it has 6 O at 2.34 to 2.49 Å, where Ca had 6 O at 2.31 to 2.43 Å. At a charge of 0 the defect has the localised electron. 100% of its orbital is on one La. The La's 7 bonds to O, of 2.34 to 3.35 Å, lengthen by between 0.09 and 0.18 Å.", "The following capture's numbers are only for information, and aren't settled, since the energy of one of its two charges isn't. At a charge of 0 the defect can capture a hole from the valence-band top, which frees 5.15 eV. The atoms then move, by 2.6 amu^½ Å in mass-weighted distance, and give 1.27 eV to phonons, so the emission peaks at 3.88 eV. Of that relaxation, 0.42 eV is the correction for the cell's size, mostly for the ions' polarisation beyond it. The motion and its forces are only those within the cell. By the forces that set off that motion, the phonons' mean energy is 78 meV, and so the Huang–Rhys factor is 16. That makes the band 0.74 eV wide at half its height in the cold, and 0.78 eV at 300 K. The two states' parabolas cross 3.0 eV up, which is the classical barrier to capture without light. Any error in HSE06's gap passes into these energies.", "At a charge of 0 the electron settles on La, whose empty 4f levels r²SCAN puts too low, so that charge's energy and levels aren't settled.", "These numbers aren't settled, and are only for information. With the Fermi level at the valence-band top, the formation energy came out at 2.46 eV at a charge of 0. A localised carrier's energy is from an orbital of the distorted cell without it, and moves with its band edge from r²SCAN to HSE06. Counted from the valence-band top, the runs put the level (+1/0) at 5.15 eV.", "H₂ and O₂ are taken as no richer than at 1000 K and 1 bar, and all else is at 0 K. With the Fermi level less than 2.69 eV above the valence-band top its energy is below zero, so it would form until it had pushed the Fermi level back.", "Only the nearest neighbours are listed, so longer bonds may be left out. HSE06 often makes so wide a gap too narrow, by a few tenths of an eV or, in the widest, by over 2 eV, so levels may lie further from one edge or both than is given, and one just inside the true gap may be missed. The edges' error also passes into the formation energies of charged states, and of those with a shallow or localised carrier."], "on_the_method": {"known_error": "Twenty donors' levels were 0.15 eV from measured ones on average, but the seven deeper than 0.1 eV were 0.4 off and the worst 1.4; formation energies were 0.5 eV off for Schottky and Frenkel pairs, nearly all in halides, and a like calculation of neutral oxygen vacancies was 0.8 eV off."}}, "run_times": {"this_property": ["Our DFT code, r²SCAN single point (32 atoms, 24 k-points): 13 s on 4 vCPUs (Intel Xeon 6975P-C).", "Our DFT code, HSE06 single point with band energies (32 atoms, 18 k-points, bands at 3 k-points): 2.7 min on 16 vCPUs (AMD EPYC).", "Our DFT code, r²SCAN single point with band energies (32 atoms, 48 k-points, bands at 4 k-points): 10 s on 16 vCPUs (AMD EPYC).", "Our DFT code, r²SCAN DFPT Γ-point phonons, permittivity and Born charges with their ground state (32 atoms, 24 k-points, further k-points of its own for the field's response): 69 s on 16 vCPUs (AMD EPYC).", "pydefect, finite-size charge corrections, 17 runs: 2 to 3 s each on 4 vCPUs, summing to 47 s.", "Its runs, timed or not, include those on the perfect crystal, and any on an element, but not those behind its hull of competing phases."]}}